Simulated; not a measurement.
{"series": "Loss of F from ZrF2Z2 as a radical, in the gas", "what_changes": "the ligand Z, which stays", "about": "These values are gathered from the members' own records, and the series may have further members that aren't given here. A pair of members is compared in the methods that have both. The methods disagree on it if two put it in opposite orders, each by more than any stated margin, and it's otherwise too close to tell if one is within that margin. Signs are counted likewise. A percentage is null where the mean size is within the margin. Agreement between methods doesn't show that they're right.", "quantities": [{"quantity": "the reaction's enthalpy at 298 K, in kJ/mol", "methods_and_checks": ["Single points, in Gaussian bases, on PBE0-D3(BJ) structures, with shared vibrational and spin–orbit terms. CCSD(T) is in a triple-zeta basis, with MP2's correction to quadruple zeta. A member may never have been made. The check that follows covers only the members that are marked as within it. On 30 measured transition metals' bond enthalpies (nearly all to F, Cl or methyl, and none of them to Zr or Hf), ωB97M-V is off by a mean of 18 kJ/mol (4.8%), and passes the marks that were set beforehand."], "members": [{"member": "ZrCp2F2 (Z = Cp)", "ωB97M-V": 578.2, "PBE0-D3(BJ)": 561.6, "r²SCAN-D4": 580.5, "ωB97M(2)": 576.7, "CCSD(T)": 574.9}, {"member": "ZrF2Cl2 (Z = Cl)", "ωB97M-V": 635.8, "PBE0-D3(BJ)": 624.5, "r²SCAN-D4": 639.3, "ωB97M(2)": 634.0, "CCSD(T)": 633.8}, {"member": "ZrF2(OH)2 (Z = OH, hydroxo)", "ωB97M-V": 649.9, "PBE0-D3(BJ)": 635.1, "r²SCAN-D4": 646.7, "ωB97M(2)": 645.0, "CCSD(T)": 646.4}], "agreement": {"margin": 4.0, "all methods": {"on_each_member's_sign": {"agree": 3, "disagree": 0}, "on_each_pair's_order": {"agree": 3, "disagree": 0}}, "PBE0-D3(BJ) against ωB97M-V": {"on_each_member's_sign": {"agree": 3, "disagree": 0}, "on_each_pair's_order": {"agree": 3, "disagree": 0}, "mean_difference": -14.2, "mean_absolute_difference_as_percent_of_the_mean_size": 2.3, "mean_absolute_difference_in_changes_between_members_as_percent_of_their_mean_size": 7.4}, "r²SCAN-D4 against ωB97M-V": {"on_each_member's_sign": {"agree": 3, "disagree": 0}, "on_each_pair's_order": {"agree": 3, "disagree": 0}, "mean_difference": 0.867, "mean_absolute_difference_as_percent_of_the_mean_size": 0.5, "mean_absolute_difference_in_changes_between_members_as_percent_of_their_mean_size": 9.3}, "ωB97M(2) against ωB97M-V": {"on_each_member's_sign": {"agree": 3, "disagree": 0}, "on_each_pair's_order": {"agree": 3, "disagree": 0}, "mean_difference": -2.73, "mean_absolute_difference_as_percent_of_the_mean_size": 0.4, "mean_absolute_difference_in_changes_between_members_as_percent_of_their_mean_size": 4.7}, "CCSD(T) against ωB97M-V": {"on_each_member's_sign": {"agree": 3, "disagree": 0}, "on_each_pair's_order": {"agree": 3, "disagree": 0}, "mean_difference": -2.93, "mean_absolute_difference_as_percent_of_the_mean_size": 0.5, "mean_absolute_difference_in_changes_between_members_as_percent_of_their_mean_size": 2.1}}}, {"quantity": "the length of the bond that breaks, in Å", "methods_and_checks": ["Relaxed in PBE0-D3(BJ), in the DFT code. On 33 measured gas-phase bond lengths, PBE0-D3(BJ) is off by a mean of 0.009 Å (0.5%), and passes the marks that were set beforehand."], "members": [{"member": "ZrCp2F2 (Z = Cp)", "PBE0-D3(BJ)": 1.937}, {"member": "ZrF2Cl2 (Z = Cl)", "PBE0-D3(BJ)": 1.878}, {"member": "ZrF2(OH)2 (Z = OH, hydroxo)", "PBE0-D3(BJ)": 1.909}]}]}